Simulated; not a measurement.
{"formula": "Rb3K3PuI8", "space_group": "R-3m", "property": "orbital make-up of the electronic states", "method": {"name": "r²SCAN+U (U = 1 eV on Pu), with Löwdin's projections of the states", "program": "dft", "known_error": "We haven't tested it with a U on an f shell, and without a U another choice of orbitals often changes a share by 10 to 60% of itself, and typically moves a centre by 0.1 eV, or by 0.3 for an early metal's d and 0.7 for a metal's p."}, "notes": ["The DFT code projects the states on free atoms' orbitals, made orthogonal by Löwdin's method, and our own script averages over energy, so counts and shares are approximate.", "A shell's centre is the mean energy of the middle 80% of its filled states, over all its element's atoms, and its marks are the means around their 10% and 90% points. Its count includes its share of the bonds, so a formally empty shell has one too.", "Energies are from the valence-band top, and states are counted down to −12 eV, or −17 for Rb 4p, K 3p, Pu 6d and I 5p. A shell may have gaps between its marks, so its centre is a mean and needn't be a level. Weight in a distant band can pull a mark far out, and the centre too.", "The U lowers the filled states of the shell that it acts on and raises the empty ones, so these figures depend on its size.", "In reality the 5f states of Pu are much changed by spin–orbit coupling and by correlation, which are left out, so their figures are only a rough guide.", "The shares of the highest filled and the lowest empty state are means over any states that are degenerate with them. Those within 0.3 eV can differ, since a flatter band nearby can outweigh that state.", "The d shell of Pu is wide enough to take in part of the neighbours' states, so its weight in the filled states can be too high.", "These states are calculated without spin–orbit coupling, which would split I 5p and Rb 4p.", "The remaining notes are on the crystal's structure and ground state.", "In our tests, r²SCAN+U put plutonium's dihalides, Pu₂Cl₅ and Pu₂Br₅ 40 to 110 meV per atom below mixtures of the metal and the trihalide. That is doubtful, since a study of the phase diagram of Pu and PuCl₃ found no lower chloride (Los Alamos report LADC-5728).", "The ground state's two gaps alone don't show whether spin–orbit coupling has inverted the bands.", "With spin–orbit coupling a gap in r²SCAN+U is usually too narrow, unless the bands are inverted, so it needn't be nearer the real one than the gap without.", "r²SCAN+U can choose the wrong magnetic order, or give one to a crystal that really has none."], "caution": "Some of these results are doubtful; see the notes after them.", "structure": {"cell": {"a": 10.108, "c": 25.462}, "sites": [["Rb", "9d", 0.5, 0, 0.5], ["K", "9e", 0.5, 0, 0], ["Pu", "3a", 0, 0, 0], ["I", "6c", 0, 0, 0.2541], ["I", "18h", 0.1541, 0.8459, 0.0734]], "relaxed_in": "r²SCAN+U (U = 1 eV on Pu)", "starting_structure": "a calculated one from the Alexandria database"}, "values": {"filled_shells": {"Rb 4p": {"electrons_per_atom": 6.0, "centre_eV": -13.03, "lower_mark_eV": -13.2, "upper_mark_eV": -13.0}, "K 3p": {"electrons_per_atom": 6.0, "centre_eV": -15.88, "lower_mark_eV": -15.9, "upper_mark_eV": -15.8}, "Pu 6d": {"electrons_per_atom": 1.4, "centre_eV": null, "lower_mark_eV": null, "upper_mark_eV": -4.1}, "Pu 5f": {"electrons_per_atom": 6.0, "centre_eV": -0.33, "lower_mark_eV": -0.7, "upper_mark_eV": 0.0}, "I 5p": {"electrons_per_atom": 5.6, "centre_eV": -4.08, "lower_mark_eV": -4.6, "upper_mark_eV": -3.7}}, "shares_within_0.3_eV_of_the_valence_band_top_percent": {"Pu 5f": 98, "I 5p": 1, "the rest": 1}, "shares_within_0.3_eV_of_the_conduction_band_bottom_percent": {"Pu 6d": 13, "I 5p": 3, "the rest": 84}, "shares_of_the_highest_filled_state_percent": {"Pu 5f": 97, "I 5p": 3, "the rest": 1}, "shares_of_the_lowest_empty_state_percent": {"I 5p": 1, "Pu 6d": 1, "the rest": 98}, "other_spins_edge_below_the_valence_band_top_eV": 3.55, "other_spins_edge_above_the_conduction_band_bottom_eV": 0.09, "top_and_bottom_have_opposite_spins": false}, "ground_state": {"method": "r²SCAN+U", "program": "dft", "energy_above_hull_meV_per_atom": 2, "magnetic_order": "ferromagnetic", "kind_of_order_is_decided_in_this_method": false}, "notes_on_the_results": {"notes": ["Part of Pu 6d lies far down, among the s bands, which pull its lower mark down to −14.3 eV, and can pull its centre too, which comes out at −6.16 eV, so neither is given as a value.", "The highest energy at which Rb 4p holds most of the states is −12.87 eV, and the next band begins 7.70 eV above that. The highest energy at which K 3p holds most of the states is −15.82 eV, and the next band begins 1.35 eV above that.", "The rest of the states lies in shells that aren't named, such as most elements' outer s, or in no orbital, as between the atoms. At the conduction-band bottom it is so large that the named shells are a poor description. Most metals' empty p shells aren't projected on, so their neighbours' counts and shares take in part of that weight.", "The remaining notes are on the crystal's structure and ground state.", "The ground state's moments on plutonium are the spins alone, without the orbital moments that spin–orbit coupling brings. The real moments on plutonium, and their order, may be quite different, or they may vanish.", "The magnetic order is undecided, since the lowest states are too close to rank with confidence. The spins lie 10.1 Å or more apart and hardly couple, so they would be paramagnetic at all but the lowest temperatures.", "An order of the f orbitals strains the crystal by up to 0.2%, which is averaged out in the structure that is given.", "The electrons with a U may settle in several states, and this is the lowest that a search found in this cell."]}, "run_times": {"this_property": ["r²SCAN+U single point with density of states (15 atoms, 3×3×3 k-mesh, 7×7×7 k-mesh for the density of states, spin-polarised): 4.8 min on 16 vCPUs (Intel Xeon)."]}}